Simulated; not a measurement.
{"formula": "CrMn2GeN", "space_group": "P-4m2", "property": "Bader charges", "method": {"name": "r²SCAN, with Bader's analysis of the density", "program": "our DFT code", "known_error": "In our tests on over 100 crystals, our DFT code's and VASP's mean charges of an element differed by 0.01 e in the median, and by about 0.3 e at most, in perchlorates, where our DFT code's match a calculation with all the electrons."}, "notes": ["A Bader charge is not an oxidation state: in a salt it's usually smaller, and in an alloy it also counts how the atoms share the space.", "Our own script averages the atoms' charges, and gives any maximum of the density on a bond between two like atoms of a non-metal or metalloid to those atoms.", "Electrons between the atoms, as in an electride, count as an atom's unless the density has a maximum there.", "The remaining notes are on the crystal's structure and ground state.", "r²SCAN can give a metal moments that are too large, or that the real one lacks, and can choose the wrong order.", "r²SCAN's large moments on Mn made several metals' volumes over 5% too large in our tests."], "values": {"mean_charges_e": {"Cr": 0.92, "Mn": 0.87, "Ge": -0.97, "N": -1.69}, "mean_basin_volumes_Å3": {"Cr": 11.1, "Mn": 11.0, "Ge": 20.9, "N": 9.9}}, "structure": {"cell": {"a": 3.98, "c": 4.035}, "sites": [["Cr", "1a", 0, 0, 0], ["Mn", "2g", 0, 0.5, 0.4659], ["Ge", "1b", 0.5, 0.5, 0], ["N", "1d", 0, 0, 0.5]], "relaxed_in": "r²SCAN", "starting_structure": "a calculated one from the Alexandria database"}, "ground_state": {"method": "r²SCAN", "program": "our DFT code", "energy_above_hull_meV_per_atom": 80, "magnetic_order": "antiferromagnetic"}, "notes_on_the_results": {"notes": ["The remaining notes are on the crystal's structure and ground state.", "The crystal's relaxation began in space group P4/mmm with 5 atoms in the primitive cell, and didn't keep that symmetry."]}, "run_times": {"this_property": ["Our DFT code, r²SCAN single point with Bader charges (10 atoms, 648 k-points, spin-polarised): 3.4 min on 4 vCPUs (Intel Xeon)."]}}